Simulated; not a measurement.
{"formula": "SrAg0.5Cu0.5SF", "space_group": "P4/nmm", "property": "random alloy", "of": {"alloy": "SrAg1-xCuxSF", "x": 0.5}, "method": {"name": "r²SCAN on a special quasirandom cell of 120 atoms, at 0 K and without the entropy of mixing; the gap is HSE06's without spin–orbit coupling, self-consistent on one k-point, plus what a dense mesh adds in the end members, and with degenerate band edges averaged", "program": "The DFT code, and icet 4.0 for the arrangement", "known_error": "We have no test on such alloys, and in our tests on seven alloys with a gap and no moments, whose interaction parameters were between 0 and 0.25 eV, those lay 0.03 eV from measured or fitted values on average, usually above."}, "notes": ["The distances are means over each shared site's 8 nearest atoms in the structure that is given, and leave out any bond that the cell has formed since."], "caution": "Some of these results are doubtful; see the notes after them.", "values": {"band_gap_eV": null, "end_members_gaps_in_this_structure_eV": {"SrAgSF": 2.32, "SrCuSF": 2.87}, "mixing_energy_meV_per_atom": 7.5, "interaction_parameter_eV_per_shared_site": 0.121, "formation_energy_eV_per_atom": -2.28, "density_g_per_cm3": 5.03, "volume_Å3_per_atom": 18.51, "volume_above_vegards_law_percent": 4.1, "mean_lengths_of_the_given_structures_bonds_Å": {"Ag–Ag": 3.07, "Ag–Cu": 3.08, "Ag–S": 2.75, "Cu–Cu": 2.74, "Cu–S": 2.76}}, "structure": {"origin_choice": 2, "cell": {"a": 4.031, "c": 9.121}, "sites": [[{"Ag": 0.5, "Cu": 0.5}, "2a", 0.75, 0.25, 0], ["Sr", "2c", 0.25, 0.25, 0.3433], ["S", "2c", 0.25, 0.25, 0.8115], ["F", "2b", 0.75, 0.25, 0.5]], "relaxed_in": "r²SCAN", "starting_structure": "one between the relaxed SrAgSF and SrCuSF, both begun in the structure of SrAgSF, which is a calculated one from the Materials Project"}, "ground_state": {"method": "r²SCAN", "program": "dft", "energy_above_hull_meV_per_atom": 8}, "notes_on_the_results": {"notes": ["The cell didn't keep the structure that is given, since its atoms moved up to 1.3 Å from their sites and the atoms of one kind of site moved 0.43 Å together, so its values are those of a distorted form.", "Its gap in HSE06 has no value. Taken as they stand, this cell's levels give 3.20 eV, but that is 0.6 eV above the line between the end members' gaps, which may come from a distortion that they weren't free to make, or from so small a cell's lack of the clusters that would narrow it.", "By a learned potential, SrAgSF would distort in this structure and gain 4 meV per atom. Its energy and volume leave that out, while the alloy's cell was free to distort, so the mixing energy may be too low, and the departure from Vegard's law may be the distortion's.", "The structure is the supercell's average, in SrAgSF's symmetry, and the atoms lie up to 1.31 Å from its sites. A learned potential took the relaxation's first steps, and DFT finished it.", "The formation energy is relative to fcc Ag, fcc Cu, fcc Sr (ferromagnetic in r²SCAN, unlike the real metal; the moments lower that metal by about 8 meV per Sr atom), orthorhombic S₈ and F₂ molecules."]}, "run_times": {"this_property": ["r²SCAN single point, 2 runs (8 atoms): 8 s (64 k-points, spin-polarised) and 8 s (256 k-points) on 4 vCPUs (AMD EPYC).", "r²SCAN relaxation (8 atoms, 64 k-points, 5 steps): 11 s on 4 vCPUs (AMD EPYC).", "r²SCAN single point with band energies, 2 runs (8 atoms, 64 k-points): 7 s (bands at 3 k-points) and 12 s (bands at 63 k-points) on 4 vCPUs (AMD EPYC).", "The learned potential PET-MAD, first guess at the structure, which DFT may not use (8 atoms): 12 s on 4 vCPUs (AMD EPYC).", "r²SCAN single point, 5 runs (8 atoms): from 8 s (64 k-points, spin-polarised) to 13 s (120 k-points) on 4 vCPUs (AMD EPYC), summing to 52 s.", "r²SCAN relaxation, 2 runs (8 atoms): 10 s (75 k-points, 6 steps) and 11 s (64 k-points, 5 steps) on 4 vCPUs (AMD EPYC).", "r²SCAN relaxation (120 atoms, 2×2×2 k-mesh, 6 steps): 3.3 min on 16 vCPUs (AMD EPYC).", "r²SCAN single point with band energies, 4 runs (8 atoms): from 4 s (64 k-points, bands at 3 k-points) to 11 s (64 k-points, bands at 63 k-points) on 4 vCPUs, summing to 28 s.", "r²SCAN single point with band energies (120 atoms, 1 k-point, bands at 1 k-point): 30 s on 16 vCPUs (AMD EPYC).", "The learned potential PET-MAD, relaxations of the shaken end members, with the choice of their supercell (120 atoms): 4.1 min on 4 vCPUs (AMD EPYC).", "HSE06 single point with band energies, 4 runs (8 atoms, bands at 1 k-point): from 8 s (64 k-points) to 13 s (15 k-points) on 16 vCPUs, summing to 45 s.", "icet and the learned potential PET-MAD, search for a special quasirandom structure, and its relaxation to start DFT from (120 atoms): 5.8 min on 4 vCPUs (AMD EPYC).", "r²SCAN+SOC single point with band energies, 2 runs (8 atoms, 15 k-points, bands at 1 k-point): 12 to 14 s each on 4 vCPUs (AMD EPYC).", "HSE06 single point with unfolded bands (120 atoms, 1 k-point, bands at 1 k-point): 21 min on 32 vCPUs (AMD EPYC).", "Together these used 13 vCPU-hours.", "Its runs, timed or not, include those on its pure end members."]}}